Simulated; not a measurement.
{"material": "amorphous SiO₂/largely crystalline HfO₂ with an oxide layer of 75% Na and 25% In", "family": "dipole layers between amorphous silica and largely crystalline hafnia", "design": {"dopant": "In", "codopant": "Na", "share": 75}, "added_cations_1e14_per_cm2": {"In": 1.81, "Na": 5.44}, "method": "Learned potentials made this structure. NEP89 quenched the two films, and PET-MAD relaxed them, and then, with every mass set to 25 u, melted the middle of the stack at 5000 K, held it at 3200 K for 4.5 ps, cooled it to 1400 K in 9 ps and then to 100 K, and relaxed it. r²SCAN at 500 eV (PAW, Γ point, dipole correction) then relaxed it for up to 12 steps, towards 0.12 eV/Å. Atoms tagged 0 stayed where the potentials put them, and those tagged 2 moved as one body. The undoped stacks' and crystalline oxides' values were calculated beforehand in the DFT code, with the same PAW files. A threshold shift is the vacuum step of a blank, which is the same stack with a layer of HfO₂, less this stack's.", "check_against_measurements": "This method missed its check: for six elements, differences between mean shifts were 0.32 V off, where 0.25 was allowed and predicting no change gives 0.44. That supports a large change's direction, and not its size. The other quantities are unchecked. No measured shift was compared for In. No measured shift was compared for Na.", "limits": "There is no silicon channel, gate metal or fixed charge, and the layer was put at the interface by hand. The potentials have no explicit long-range electrostatics. PET-MAD's energies favour large dipoles more than r²SCAN's do, so it probably exaggerates differences between layers. The slab's free faces can set its gap. The melt's height is fixed by an assumed volume for each oxide, which the added thickness mostly repeats.", "note": "This is one small glass. Its step scatters from glass to glass by 0.6 to 1.2 V, depending on the layer, so only the mean of many is a prediction. A state's shares are as the DFT code divides it among the atoms, and another division would give other shares.", "zero_of_the_shifts": "The blank only adds HfO₂ to HfO₂, which should shift nothing, yet its vacuum step lies 0.26 ± 0.05 V from that of the stack with no layer, for an unknown cause. So the zero of these shifts is unsure by about that much, and those from the blank were mostly more negative than the measured ones.", "threshold_shift_of_all_cells_V": {"mean": -1.382, "standard_error": 0.087, "cells": 126, "mean_from_the_stack_with_no_layer": -1.115}, "r2SCAN": {"vacuum_step_hafnia_less_silica_eV": 0.319, "slab_gap_eV": 3.479, "highest_filled_state_shares": {"Si": 0.0, "O": 0.93, "Hf": 0.06, "Na": 0.0, "In": 0.01}, "lowest_empty_state_shares": {"Si": 0.2, "O": 0.68, "Hf": 0.02, "Na": 0.09, "In": 0.01}, "threshold_shift_V": -2.72, "largest_force_left_eV_per_angstrom": 0.118, "dopants": {"In": {"effective_coordination_number": 5.04, "oxygen_bond_angstrom": 2.139, "share_of_its_oxygens_on_Si": 0.36, "share_of_its_oxygens_on_Hf": 0.64}, "Na": {"effective_coordination_number": 4.33, "oxygen_bond_angstrom": 2.46, "share_of_its_oxygens_on_Si": 0.58, "share_of_its_oxygens_on_Hf": 0.46}}, "Si_O_Si_bridges": 44, "oxygens_on_one_Si": 8, "O_O_bonds": 0}, "structure_from_the_learned_potentials": {"cell_angstrom": [10.5, 10.5, 28.0], "elements": "Si O O O O O Si Si Si O O Si O O O O Si O Si O O Si Si O O O Si O O Si O O Si Si O Si O Si O O Si Si Si O O O O O Si O O O O O O O O O Si O O O Si O Si O Si O O O Si O Hf Hf Hf O O O O O O O O O O O O Hf Hf Hf O O Hf Hf Hf O Hf Hf O Hf Hf O O O O O Hf O O O Hf Hf O Hf O O O Hf O Hf O O O O O O O O Hf O O O O O O Hf Hf Hf O Hf O O O O Na Na O O O In O O O Na Na Na Na In", "tags": "11100010111010010101100000010100011110001100100101010010101101101001010122221122211221111112112221212121112211112111221221111222221221212221112211111111111111", "positions_angstrom": [[9.483, 4.856, 11.174], [8.097, 5.369, 11.887], [4.188, 10.136, 9.525], [1.648, 9.165, 5.468], [3.771, 7.743, 5.09], [7.476, 1.032, 5.731], [4.592, 8.916, 13.434], [8.667, 5.42, 8.144], [6.806, 4.351, 12.109], [0.329, 0.534, 12.65], [6.523, 3.906, 10.524], [5.131, 8.196, 5.877], [1.932, 3.863, 12.131], [7.151, 5.95, 8.024], [3.136, 3.356, 7.033], [7.69, 8.109, 12.565], [9.757, 3.975, 6.121], [7.076, 3.106, 13.031], [4.71, 3.02, 7.005], [3.501, 9.487, 14.451], [2.03, 3.989, 9.416], [0.182, 9.459, 6.084], [2.316, 7.725, 5.786], [6.136, 0.165, 7.753], [9.752, 8.157, 5.746], [8.655, 4.036, 7.31], [6.038, 0.501, 6.193], [1.816, 9.518, 10.785], [9.465, 2.635, 5.316], [2.479, 3.143, 10.809], [4.958, 1.707, 6.067], [1.26, 6.576, 5.367], [10.224, 6.617, 5.931], [3.37, 9.143, 10.51], [4.088, 4.963, 14.728], [5.455, 2.781, 10.104], [0.728, 5.433, 14.024], [5.891, 5.716, 7.035], [1.317, 1.88, 8.334], [0.708, 3.971, 6.838], [5.802, 10.459, 9.408], [4.31, 5.854, 13.444], [0.189, 0.71, 8.493], [9.818, 6.382, 7.503], [0.324, 5.815, 11.5], [0.458, 9.828, 7.66], [9.933, 0.17, 5.368], [6.075, 1.3, 10.269], [9.016, 1.282, 6.084], [2.036, 1.604, 10.865], [6.062, 6.858, 5.861], [10.365, 0.397, 10.012], [9.345, 1.273, 7.705], [4.539, 5.926, 7.926], [3.419, 7.666, 9.733], [2.402, 7.455, 7.396], [9.705, 3.313, 11.408], [9.585, 5.311, 5.193], [0.976, 0.432, 11.222], [4.092, 3.101, 10.897], [4.741, 8.423, 7.448], [4.074, 8.965, 11.906], [1.475, 5.34, 12.626], [5.104, 2.772, 8.549], [7.151, 9.574, 12.077], [5.697, 9.625, 5.37], [1.774, 3.389, 7.904], [9.188, 5.357, 9.637], [5.662, 4.224, 6.435], [5.505, 5.29, 12.438], [3.788, 7.325, 8.203], [6.529, 9.339, 10.44], [4.421, 4.619, 22.47], [7.921, 9.872, 22.489], [6.171, 1.955, 21.374], [7.921, 0.84, 21.096], [2.861, 5.026, 18.67], [0.646, 1.468, 16.862], [6.172, 8.577, 22.858], [4.422, 3.366, 20.886], [7.925, 8.621, 20.903], [4.93, 7.359, 13.73], [0.035, 7.091, 18.716], [6.169, 5.766, 22.903], [6.168, 0.52, 22.91], [1.211, 8.689, 16.274], [6.123, 2.091, 19.294], [9.805, 4.905, 15.363], [5.903, 8.241, 17.898], [4.584, 0.846, 18.445], [6.203, 4.609, 18.377], [4.421, 0.839, 21.088], [7.885, 3.612, 18.752], [9.315, 1.943, 16.131], [4.42, 9.873, 22.485], [0.92, 0.84, 21.089], [0.921, 4.62, 22.476], [3.129, 9.197, 16.424], [4.423, 8.619, 20.902], [4.44, 3.884, 18.836], [7.919, 4.619, 22.474], [6.483, 8.094, 15.789], [2.671, 0.523, 22.906], [7.866, 0.881, 17.284], [5.102, 10.264, 16.728], [9.462, 1.749, 19.245], [2.672, 7.209, 21.383], [9.667, 3.327, 22.849], [7.993, 1.174, 14.789], [8.793, 9.184, 15.117], [7.186, 10.14, 15.78], [1.013, 0.851, 18.67], [9.674, 8.579, 22.859], [8.14, 10.424, 19.043], [6.174, 7.104, 19.336], [7.896, 5.421, 14.594], [7.922, 6.094, 21.09], [9.67, 1.958, 21.378], [9.345, 4.71, 19.184], [9.672, 7.21, 21.384], [2.673, 5.768, 22.904], [2.736, 10.315, 18.064], [10.127, 9.859, 18.636], [0.732, 4.63, 16.722], [4.024, 7.705, 17.223], [2.672, 3.328, 22.841], [0.916, 3.367, 20.892], [9.672, 0.522, 22.91], [2.671, 1.956, 21.372], [7.92, 3.367, 20.889], [9.919, 2.967, 14.533], [9.671, 5.768, 22.904], [0.922, 6.092, 21.09], [6.08, 9.975, 19.054], [0.921, 8.618, 20.902], [7.85, 7.372, 14.554], [0.921, 9.874, 22.485], [6.172, 7.21, 21.382], [6.17, 3.325, 22.843], [10.008, 8.216, 17.282], [8.521, 3.608, 16.769], [2.731, 1.936, 19.314], [4.422, 6.092, 21.085], [2.671, 8.58, 22.856], [2.819, 5.89, 16.421], [0.387, 9.404, 14.167], [4.338, 2.536, 17.361], [8.134, 0.272, 11.99], [9.434, 6.864, 15.885], [8.916, 1.95, 12.853], [7.963, 8.855, 17.696], [2.882, 6.183, 12.618], [5.99, 9.808, 13.343], [0.745, 7.331, 9.613], [6.231, 3.874, 15.226], [2.297, 3.058, 15.888], [6.738, 6.926, 10.764], [0.775, 5.107, 18.772]]}, "structure_after_r2SCAN": {"cell_angstrom": [10.5, 10.5, 28.0], "elements": "Si O O O O O Si Si Si O O Si O O O O Si O Si O O Si Si O O O Si O O Si O O Si Si O Si O Si O O Si Si Si O O O O O Si O O O O O O O O O Si O O O Si O Si O Si O O O Si O Hf Hf Hf O O O O O O O O O O O O Hf Hf Hf O O Hf Hf Hf O Hf Hf O Hf Hf O O O O O Hf O O O Hf Hf O Hf O O O Hf O Hf O O O O O O O O Hf O O O O O O Hf Hf Hf O Hf O O O O Na Na O O O In O O O Na Na Na Na In", "tags": "11100010111010010101100000010100011110001100100101010010101101101001010122221122211221111112112221212121112211112111221221111222221221212221112211111111111111", "positions_angstrom": [[9.591, 4.912, 11.126], [8.212, 5.431, 11.834], [4.218, 10.146, 9.488], [1.648, 9.165, 5.468], [3.771, 7.743, 5.09], [7.476, 1.032, 5.731], [4.755, 9.038, 13.35], [8.667, 5.42, 8.144], [6.911, 4.431, 12.058], [0.424, 0.624, 12.638], [6.593, 3.934, 10.489], [5.131, 8.196, 5.877], [1.989, 3.934, 12.118], [7.151, 5.95, 8.024], [3.136, 3.356, 7.033], [7.923, 8.262, 12.45], [9.757, 3.975, 6.121], [7.186, 3.22, 13.013], [4.71, 3.02, 7.005], [3.69, 9.704, 14.33], [2.05, 4.01, 9.397], [0.182, 9.459, 6.084], [2.316, 7.725, 5.786], [6.136, 0.165, 7.753], [9.752, 8.157, 5.746], [8.655, 4.036, 7.31], [6.038, 0.501, 6.193], [1.886, 9.561, 10.82], [9.465, 2.635, 5.316], [2.527, 3.2, 10.801], [4.958, 1.707, 6.067], [1.26, 6.576, 5.367], [10.224, 6.617, 5.931], [3.42, 9.162, 10.492], [4.19, 5.082, 14.622], [5.489, 2.83, 10.101], [0.918, 5.732, 13.914], [5.891, 5.716, 7.035], [1.317, 1.88, 8.334], [0.708, 3.971, 6.838], [5.826, 10.495, 9.4], [4.438, 5.978, 13.348], [0.189, 0.71, 8.493], [9.818, 6.382, 7.503], [0.439, 5.872, 11.397], [0.458, 9.828, 7.66], [9.933, 0.17, 5.368], [6.047, 1.332, 10.28], [9.016, 1.282, 6.084], [2.116, 1.65, 10.836], [6.062, 6.858, 5.861], [10.429, 0.398, 10.017], [9.345, 1.273, 7.705], [4.539, 5.926, 7.926], [3.411, 7.686, 9.72], [2.402, 7.455, 7.396], [9.82, 3.362, 11.288], [9.585, 5.311, 5.193], [1.055, 0.486, 11.211], [4.14, 3.203, 10.892], [4.741, 8.423, 7.448], [4.209, 8.977, 11.833], [1.62, 5.463, 12.527], [5.104, 2.772, 8.549], [7.317, 9.699, 11.965], [5.697, 9.625, 5.37], [1.774, 3.389, 7.904], [9.246, 5.388, 9.602], [5.662, 4.224, 6.435], [5.652, 5.44, 12.353], [3.788, 7.325, 8.203], [6.638, 9.396, 10.359], [4.811, 4.999, 22.267], [8.311, 10.251, 22.285], [6.56, 2.334, 21.17], [8.311, 1.219, 20.893], [3.229, 5.357, 18.477], [1.045, 1.732, 16.67], [6.562, 8.957, 22.654], [4.812, 3.746, 20.682], [8.314, 9.0, 20.7], [5.015, 7.48, 13.711], [0.3, 7.396, 18.685], [6.558, 6.146, 22.7], [6.557, 0.9, 22.706], [1.556, 8.861, 16.219], [6.486, 2.456, 19.093], [10.071, 5.126, 15.309], [6.232, 8.539, 17.761], [4.947, 1.176, 18.254], [6.551, 4.917, 18.058], [4.811, 1.218, 20.885], [8.221, 3.936, 18.551], [9.691, 2.148, 15.962], [4.81, 10.253, 22.282], [1.31, 1.22, 20.886], [1.31, 5.0, 22.273], [3.443, 9.479, 16.341], [4.813, 8.998, 20.699], [4.806, 4.209, 18.614], [8.309, 4.998, 22.271], [6.79, 8.325, 15.648], [3.061, 0.903, 22.703], [8.225, 1.15, 17.116], [5.427, 10.539, 16.554], [9.855, 2.074, 19.048], [3.062, 7.589, 21.18], [10.057, 3.707, 22.646], [8.326, 1.35, 14.648], [9.118, 9.389, 14.969], [7.523, 10.361, 15.678], [1.377, 1.172, 18.501], [10.064, 8.959, 22.656], [8.509, 10.728, 18.897], [6.561, 7.388, 19.151], [8.158, 5.636, 14.545], [8.311, 6.474, 20.887], [10.06, 2.337, 21.174], [9.68, 5.031, 18.944], [10.062, 7.59, 21.181], [3.062, 6.147, 22.7], [3.101, 10.611, 17.962], [10.479, 10.177, 18.434], [1.066, 4.916, 16.606], [4.35, 7.993, 17.107], [3.062, 3.707, 22.638], [1.306, 3.747, 20.688], [10.062, 0.902, 22.707], [3.061, 2.336, 21.169], [8.31, 3.747, 20.685], [10.183, 3.216, 14.375], [10.06, 6.147, 22.7], [1.312, 6.472, 20.886], [6.449, 10.313, 18.875], [1.311, 8.997, 20.699], [8.177, 7.581, 14.473], [1.311, 10.254, 22.281], [6.561, 7.589, 21.179], [6.56, 3.705, 22.64], [10.319, 8.462, 17.196], [8.892, 3.803, 16.614], [3.115, 2.303, 19.102], [4.812, 6.472, 20.882], [3.061, 8.959, 22.653], [3.034, 6.25, 16.281], [0.776, 9.525, 14.139], [4.729, 2.838, 17.137], [8.227, 0.449, 11.824], [9.729, 7.088, 15.824], [9.062, 2.069, 12.779], [8.292, 9.146, 17.536], [3.053, 6.252, 12.437], [6.144, 9.911, 13.184], [0.727, 7.426, 9.643], [6.454, 4.154, 15.288], [2.752, 3.409, 15.746], [6.77, 7.042, 10.88], [1.14, 5.399, 18.662]]}, "run_times": ["melt and quench of 2 cells with the learned potential PET-MAD, 64 runs (158 atoms): 2,750 to 7,012 s each on 4 vCPUs (AMD EPYC, Intel Xeon).", "r²SCAN relaxation, 126 runs (158 atoms): 117 to 786 s each on 16 vCPUs (AMD EPYC, Intel Xeon).", "HSE06 single point, 4 runs (158 atoms): 365 to 646 s each on 16 vCPUs (AMD EPYC)."]}